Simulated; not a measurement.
{"property": "how strain changes a hop's barrier", "host": "zinc-blende GaAs", "formula": "GaAs", "defect": "an interstitial Br", "symbol": "Br_i", "method": "Plane-wave PAW DFT, in a supercell of 256 sites with one k-point away from Γ, Gaussian smearing of 0.01 eV and no symmetry, at 0 K and without vibrations, dispersion or spin–orbit coupling. The starts are the lowest form and the highest saddle of the lowest path for long-range travel that a search with elastic bands had found in r²SCAN, without strain and with an older build. r²SCAN relaxed the atoms to 0.005 eV/Å without strain, and to 0.01 at each strain of the series. The saddle, to twice those forces, came from a minimum-mode search that tested its curvature and order once but not its ends, and was mostly followed by relaxations across that mode and our own Newton steps along it. HSE06 and PBEsol each moved the atoms again, without strain. Each method has its own lattice and elastic constants, and its cutoff's middle is 450 eV in r²SCAN, 390 eV in HSE06 and 390 eV in PBEsol. Each relaxed cell was searched for lower electronic states. A strained one starts from the unstrained structure and magnetic order, so another form may come lower under strain. Dipoles come from the stress less the perfect supercell's, averaged over the defect's own symmetry. Charged formation energies have Kumagai and Oba's correction, with r²SCAN's static permittivity and its slope in the strain. Their dipoles take the band edge's own slope, in place of the program's estimated offset. A barrier is a plain difference of energies.", "known_error": "This kind missed its check against measurements. The main methods missed five measured migration volumes, all small, by 93% of their mean size on average. Only one was in a host with a gap, germanium, where r²SCAN has the right sign but over twice the size. No saddle's anisotropy was checked. A migration volume can depend on the supercell's size, mostly in oxides and Ge. In r²SCAN a larger supercell changed 13 of 77 migration volumes by over 10% and 0.5 Å³, with a median of 19% among those. Ten of them were among the 32 in oxides, and two among the five in Ge.", "definitions": "Strain and stress are positive in tension. The conventional cell's a lies along x and its b in the plane of x and y, and tensors are listed as xx, yy, zz, yz, xz and xy. The elastic dipole is minus the formation energy's slope in the strain, with the atoms' chemical potentials fixed. The relaxation volume is that energy's slope in the pressure, where 1 Å³ is 6.24 meV/GPa. It's the crystal's change of volume at a fixed number of sites. An atom's listed neighbours are only its nearest, and may leave out bonds that are over about a tenth longer. A charged defect's values depend on where its electrons go, and have the Fermi level tied to the valence band's top unless they name the conduction band. Where a strain splits either edge, dipoles and slopes take its mean. The barrier is the saddle's energy over the lowest form's, which needn't lie beside it, and leaves out the defect's formation. The migration dipole is the saddle's less the mean over the lowest form's orientations, and a positive migration volume means that pressure raises the barrier. Under biaxial strain the crystal is a film on the named plane with a free face, and under uniaxial stress a bar along the named direction with free sides, both by linear elasticity. Planes or directions that are alike in r²SCAN are listed apart where another method tells them apart. They may be alike only by chance. Otherwise that method's state has less symmetry, or a slight distortion was averaged away in r²SCAN, and then which of them is singled out is arbitrary. Slopes are for the printed orientation under each equivalent plane or direction. The series takes at each sign the one that lowers the energy most, as if the defect could turn, and does so for the form and the saddle separately, so it gives the easiest copy of this hop, which needn't be enough for long-range travel. The barrier's slopes hold only while a strain splits the lowest form's orientations by less than kT.", "notes": ["This charge needn't be the stable one at a given Fermi level.", "The test that the saddle is of first order didn't settle.", "At a biaxial strain of +1% in r²SCAN, the saddle may have changed its form, as an atom moved 0.31 Å.", "At a biaxial strain of +2% in r²SCAN, the saddle may have changed its form, as an atom moved 0.39 Å.", "At a uniaxial strain of +1% in r²SCAN, the saddle may have changed its form, as an atom moved 0.59 Å."], "host_crystal": {"space_group": "F-43m", "a_b_c_Å": {"r²SCAN": [5.668, 5.668, 5.668], "HSE06": [5.684, 5.684, 5.684], "PBEsol": [5.659, 5.659, 5.659]}, "volume_per_atom_Å3": {"r²SCAN": 22.76, "HSE06": 22.95, "PBEsol": 22.66}, "bulk_modulus_GPa": {"r²SCAN": 72, "HSE06": 72, "PBEsol": 69}, "elastic_constants_in_r²SCAN_GPa": {"C11": 117, "C12": 50, "C44": 60}, "band_gap_eV": {"r²SCAN": 0.96, "HSE06": 1.28, "PBEsol": 0.43}, "gap_under_pressure_meV_per_GPa": {"r²SCAN": 110.7, "HSE06": 117.0, "PBEsol": 107.0}}, "lowest_form": {"charge": -1, "net_spin_μB": 0, "structure_in_r²SCAN": {"point_group_within_0.04_Å": "m", "in_words": "One Br lies between the sites, with 1 Ga at 2.28 Å. One As lies between the sites, with 3 Ga at 2.40 to 2.42 Å and 1 Br at 2.83 Å. A site of As, which in the perfect crystal has 4 neighbours at a mean 2.45 Å, is empty, with 3 Ga at 2.54 Å and 1 Ga at 3.38 Å from its middle. The host's other largest moves are Ga by 0.93 Å and As by 0.32 Å.", "nearest_atoms_Å": ["As -0.91 -0.91 -0.80", "Br 0.81 0.82 0.63", "Ga 2.05 2.05 2.11", "Ga -1.45 -1.45 1.48", "Ga 1.38 -1.46 -1.38", "Ga -1.46 1.38 -1.38", "As 3.15 3.14 0.24"]}, "Bader_charges_and_volumes_in_r²SCAN": "Br -0.62 e and 29.7 Å³; As -0.60 e and 23.2 Å³; the perfect host's As -0.77 e and 28.9 Å³; the perfect host's Ga +0.77 e and 16.6 Å³", "elastic_dipole_eV": {"r²SCAN": [14.0, 14.0, 13.8, 8.2, 8.2, 9.2], "HSE06": [13.4, 13.4, 13.1, 7.9, 7.9, 9.0], "PBEsol": [12.3, 12.3, 12.0, 6.2, 6.2, 7.9]}, "relaxation_volume_Å3": {"r²SCAN": 30.8, "HSE06": 29.6, "PBEsol": 28.2}, "relaxation_volume_with_the_Fermi_level_at_the_conduction_band_Å3": {"r²SCAN": 13.0, "HSE06": 10.8, "PBEsol": 11.0}}, "saddle": {"charge": -1, "net_spin_μB": 0, "structure_in_r²SCAN": {"point_group_within_0.04_Å": "m", "in_words": "One Br lies between the sites, with 1 Ga at 2.37 Å, 1 Ga at 2.65 Å and 2 Ga at 2.80 Å. One Ga has 1 Br at 2.37 Å and 3 As at 2.41 to 2.48 Å, and lies 0.82 Å from a site of Ga, which in the perfect crystal has 4 neighbours at a mean 2.45 Å. The host's other largest moves are As by 0.63 Å, As by 0.39 Å and As by 0.39 Å.", "nearest_atoms_Å": ["Ga -0.83 -0.83 -0.16", "Br 0.83 0.83 0.16", "As -1.82 -1.82 -2.12", "As 0.97 -2.13 0.94", "As -2.13 0.97 0.94", "Ga 2.55 2.55 -0.89", "Ga 2.41 -0.41 2.12", "Ga -0.41 2.41 2.12", "As 1.29 1.29 -2.62"]}, "Bader_charges_and_volumes_in_r²SCAN": "Br -0.61 e and 23.6 Å³; Ga +0.82 e and 16.7 Å³", "elastic_dipole_eV": {"r²SCAN": [15.7, 15.7, 17.9, -6.4, -6.4, 4.5], "HSE06": [15.2, 15.2, 16.9, -6.2, -6.2, 4.1], "PBEsol": [14.3, 14.3, 16.6, -5.8, -5.8, 4.5]}, "relaxation_volume_Å3": {"r²SCAN": 36.4, "HSE06": 35.1, "PBEsol": 34.8}, "relaxation_volume_with_the_Fermi_level_at_the_conduction_band_Å3": {"r²SCAN": 18.6, "HSE06": 16.4, "PBEsol": 17.6}}, "hop": {"largest_moves_between_its_ends": "Br by (0.4, 0.7, 2.0) Å, As by (-0.9, -1.0, 0.8) Å and Ga by (0.5, 0.5, -0.6) Å", "barrier_eV": {"r²SCAN": 0.84, "HSE06": 0.83, "PBEsol": 0.84}, "migration_dipole_eV": {"r²SCAN": [1.8, 1.8, 4.0, -6.4, -6.4, 4.5], "HSE06": [1.9, 1.9, 3.6, -6.2, -6.2, 4.1], "PBEsol": [2.1, 2.1, 4.4, -5.8, -5.8, 4.5]}, "migration_volume_Å3": {"r²SCAN": 5.6, "HSE06": 5.6, "PBEsol": 6.6}, "slopes_of_the_barrier": {"meV_per_%_of_biaxial_strain": {"(0 0 1)": {"r²SCAN": -2, "HSE06": -8, "PBEsol": -2}, "(0 1 0), (1 0 0)": {"r²SCAN": -43, "HSE06": -39, "PBEsol": -46}}, "meV_per_%_of_strain_under_uniaxial_stress": {"[1 1 0]": {"r²SCAN": -47, "HSE06": -46, "PBEsol": -47}, "[1 -1 0]": {"r²SCAN": 44, "HSE06": 38, "PBEsol": 45}, "[1 0 -1], [0 1 -1]": {"r²SCAN": -86, "HSE06": -83, "PBEsol": -82}, "[0 1 1], [1 0 1]": {"r²SCAN": 44, "HSE06": 44, "PBEsol": 36}}}, "classical_rates_with_an_assumed_prefactor_of_1e13_per_s": {"at_400_°C": {"log10_of_hops_per_s": {"r²SCAN": 6.7, "HSE06": 6.8, "PBEsol": 6.7}, "factor_at_1_GPa_of_pressure": {"r²SCAN": 0.55, "HSE06": 0.55, "PBEsol": 0.49}, "range_of_the_methods_in_decades": 0.0}}}, "agreement_of_the_methods": "Each of the defect's volumes and slopes has 3 methods. Of the 10 that aren't close to zero, they agree on every sign, and their range is a median 14% of the largest size.", "series_in_r²SCAN": {"hydrostatic_pressure": {"volume_change_%": [-1.5, 0.0, 1.5], "pressure_GPa": [1.13, 0.0, -1.05], "lowest_form": {"mean_distance_from_Br_to_its_1_nearest_Ga_Å": [2.28, 2.283, 2.286]}, "saddle": {"mean_distance_from_Br_to_its_2_nearest_Ga_Å": [2.499, 2.509, 2.518]}, "barrier_eV": [0.876, 0.836, 0.799]}, "biaxial_strain_on_(0 0 1)_unless_another_is_named": {"strain_%": [-2.0, -1.0, 0.0, 1.0, 2.0], "stress_GPa": [-2.68, -1.29, 0.0, 1.2, 2.31], "volume_change_per_unit_strain": 1.15, "lowest_form": {"plane": ["(0 1 0)", "(0 1 0)", null, "(0 0 1)", "(0 0 1)"], "mean_distance_from_Br_to_its_1_nearest_Ga_Å": [2.282, 2.282, 2.283, 2.286, 2.288]}, "saddle": {"plane": ["(0 0 1)", "(0 0 1)", null, "(0 1 0)", "(0 1 0)"], "mean_distance_from_Br_to_its_2_nearest_Ga_Å": [2.483, 2.495, 2.509, 2.517, 2.525]}, "barrier_eV": [0.854, 0.843, 0.836, 0.793, 0.757]}, "uniaxial_stress_along_[1 1 0]_unless_another_is_named": {"strain_%": [-1.0, 0.0, 1.0], "stress_GPa": [-1.26, 0.0, 1.19], "volume_change_per_unit_strain": 0.56, "lowest_form": {"direction": ["[1 -1 0]", null, "[1 1 0]"], "mean_distance_from_Br_to_its_1_nearest_Ga_Å": [2.285, 2.283, 2.286]}, "saddle": {"direction": ["[1 -1 0]", null, "[1 0 -1]"], "mean_distance_from_Br_to_its_2_nearest_Ga_Å": [2.512, 2.509, 2.53]}, "barrier_eV": [0.884, 0.836, 0.812]}}, "run_times": ["r²SCAN relaxation and search for lower states of the perfect supercell, in the DFT code (256 atoms): 281 s on 32 vCPUs (AMD EPYC).", "r²SCAN relaxation and search for lower states, in the DFT code (257 atoms): 708 s on 32 vCPUs (Intel Xeon 6975P-C).", "r²SCAN relaxations and searches for lower states under strain of the perfect supercell, in the DFT code, 6 runs (256 atoms): 473 to 864 s each on 32 vCPUs (AMD EPYC).", "r²SCAN relaxations and searches for lower states under strain, in the DFT code (257 atoms): 4,446 s on 32 vCPUs (AMD EPYC 9755).", "r²SCAN saddle search and search for lower states, in the DFT code (257 atoms): 3,467 s on 32 vCPUs (AMD EPYC 9755).", "r²SCAN saddle searches and searches for lower states under strain, in the DFT code (257 atoms): 17,849 s on 32 vCPUs (Intel Xeon Platinum 8259CL).", "HSE06 relaxation and search for lower states of the perfect supercell, in the DFT code (256 atoms): 90 s on one H200.", "HSE06 relaxation and search for lower states, in the DFT code (257 atoms): 102 s on one H100.", "HSE06 saddle search and search for lower states, in the DFT code (257 atoms): 152 s on one H100.", "PBEsol relaxation and search for lower states of the perfect supercell, in the DFT code (256 atoms): 171 s on 32 vCPUs (AMD EPYC).", "PBEsol relaxation and search for lower states, in the DFT code (257 atoms): 511 s on 32 vCPUs (AMD EPYC 9755).", "PBEsol saddle search and search for lower states, in the DFT code (257 atoms): 1,120 s on 32 vCPUs (Intel Xeon Platinum 8259CL)."]}